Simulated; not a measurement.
{"formula": "Sc3Cu4Ga2", "space_group": "P-3m1", "property": "electric field gradients and quadrupole couplings", "method": {"name": "r²SCAN", "program": "dft", "known_error": "In our tests on 74 crystals, 83 quadrupole couplings of various elements lay typically 10% from the measured ones, and within 25% four times in five, though small ones can be far off."}, "notes": ["The gradients are for atoms at rest. Vzz is the tensor's principal value of largest size. A coupling is the size of eQVzz/h, for the isotope's tabulated quadrupole moment Q (Stone, IAEA, INDC(NDS)-0833, 2021). A site's number counts its element's sites in the structure's order."], "caution": "Some of these results are doubtful; see the notes after them.", "structure": {"cell": {"a": 4.429, "c": 8.134}, "sites": [["Sc", "1a", 0, 0, 0], ["Sc", "2d", "1/3", "2/3", 0.4054], ["Cu", "2c", 0, 0, 0.3421], ["Cu", "2d", "1/3", "2/3", 0.081], ["Ga", "2d", "1/3", "2/3", 0.7744]], "relaxed_in": "r²SCAN", "starting_structure": "a calculated one from the Alexandria database"}, "values": {"sites": {"Sc1": {"Vzz_1e21_V_per_m2": 1.21, "asymmetry": 0.0, "isotope": "45Sc", "quadrupole_coupling_size_MHz": 6.42, "highest_NQR_line_MHz": 1.38}, "Sc2": {"Vzz_1e21_V_per_m2": 0.04, "asymmetry": 0.0, "isotope": "45Sc", "quadrupole_coupling_size_MHz": 0.226, "highest_NQR_line_MHz": 0.048}, "Cu1": {"Vzz_1e21_V_per_m2": -1.86, "asymmetry": 0.0, "Vzz_axis": "along c (along its bonds to Cu and Sc)", "isotope": "63Cu", "quadrupole_coupling_size_MHz": 9.91, "highest_NQR_line_MHz": 4.96}, "Cu2": {"Vzz_1e21_V_per_m2": -0.97, "asymmetry": 0.0, "Vzz_axis": "along c (along its bonds to Ga and Sc)", "isotope": "63Cu", "quadrupole_coupling_size_MHz": 5.14, "highest_NQR_line_MHz": 2.57}, "Ga": {"Vzz_1e21_V_per_m2": -2.71, "asymmetry": 0.0, "isotope": "69Ga", "quadrupole_coupling_size_MHz": 11.2, "highest_NQR_line_MHz": 5.6}}}, "ground_state": {"method": "r²SCAN", "program": "dft", "energy_above_hull_meV_per_atom": 86, "magnetic_order": "none"}, "notes_on_the_results": {"notes": ["By Löwdin's projections, Cu1's d orbitals hold 9.68 electrons, and dxy + dx²−y² − (dxz + dyz)/2 − dz² is −0.03, with z along the axis of Vzz; Cu2's d orbitals hold 9.71 electrons, and dxy + dx²−y² − (dxz + dyz)/2 − dz² is +0.01, with z along the axis of Vzz. These counts move charge from anions to cations, so they compare only between sites with like neighbours, and to about 0.03 electron. A positive imbalance makes Vzz more positive, but uneven p orbitals, which aren't counted, often outweigh it.", "At Sc1, Sc2 and Ga, a coarser mesh of k-points may change the gradient by up to a quarter, or by 0.04 × 10²¹ V/m² where it is small.", "The remaining notes are on the crystal's structure and ground state.", "Another structure of this formula, one from Alexandria in space group C2/m, lies 54 meV per atom below the crystal."]}, "run_times": {"this_property": ["r²SCAN single point with electric field gradients, 2 runs (9 atoms): 10 s (1,568 k-points) and 26 s (3,630 k-points) on 16 vCPUs.", "r²SCAN single point (9 atoms, 726 k-points): 32 s on 4 vCPUs (Intel Xeon).", "Together these used 12 vCPU-minutes."]}}